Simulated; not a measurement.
{"formula": "Mg2Ag7InSb2", "space_group": "Cmmm", "property": "optical response and colour of a metal", "method": {"name": "r²SCAN", "program": "dft", "known_error": "In our tests on 21 metals, its reflectance near 633 nm missed the measured one by 4 percentage points in the median, but by 19 to 28 in copper, TiN and AuAl₂, and in an earlier test by 38 in VN."}, "notes": ["The spectrum is that of independent particles, without local fields or spin–orbit coupling. The free electrons' damping isn't calculated, but taken as 0.1 eV. The transitions between bands are smeared by 0.1 eV, and their lifetimes, which would smooth peaks and dips, are left out.", "A reflectance is a flat surface's at normal incidence, and the colour is that of its mirror reflection in daylight. They and ε are means over polarisations. The film is free-standing and has that mean ε, and the sunlight is AM1.5G. The sphere is far smaller than the wavelength, and a value for a range is a mean over photon energy.", "r²SCAN puts the filled d bands of Ag too high, so any transitions from them begin too low, in a true metal by some tenths of an eV.", "The lowest plasmon is taken as the first energy at which ε₁ rises through zero with an ε₂ under 2, or under 5 if that zero is sharp. The strongest peak of energy loss can lie far higher. Over 8 eV ε₁ often grazes zero, so the plasmon can be many eV wide, and another zero could have counted. Its energy hasn't been tested against measurement."], "structure": {"cell": {"a": 5.917, "b": 6.071, "c": 13.316}, "sites": [["Mg", "4k", 0, 0, 0.3156], ["Ag", "2a", 0, 0, 0], ["Ag", "4h", 0.2411, 0, 0.5], ["Ag", "8m", 0.25, 0.25, 0.1559], ["In", "2b", 0.5, 0, 0], ["Sb", "4l", 0, 0.5, 0.3146]], "relaxed_in": "r²SCAN", "starting_structure": "a calculated one from the Alexandria database"}, "values": {"unscreened_plasma_energy_of_free_electrons_eV": 4.05, "least_unscreened_plasma_energy_over_polarisations_eV": 3.26, "polarisation_of_plasmon_and_onset": "along a", "lowest_plasmon_eV": 10.55, "interband_onset_eV": null, "reflectance_percent": {"450 nm": 56, "550 nm": 57, "633 nm": 61, "650 nm": 61}, "permittivity_at_633_nm": {"ε1": -6.6, "ε2": 20}, "interband_ε2": {"0.5 eV": 71, "0.75 eV": 75, "1 eV": 52, "1.25 eV": 32, "1.5 eV": 22, "2 eV": 19, "3 eV": 13, "5 eV": 4.8}, "plasmonic_quality_−ε1/ε2_at_633_nm": 0.33, "colour_CIELAB": {"L*": 81, "a*": 1, "b*": 1, "C*": 2}, "sunlight_absorbed_by_an_opaque_piece_percent": 36, "daylight_through_a_10_nm_film_percent": 24, "width_of_hyperbolic_range_eV": 0.0, "absorption_of_a_small_sphere_in_water_um2_per_um3": {"400 to 700 nm": 16, "700 to 1350 nm": 4.9}, "mean_interband_ε2_from_800_to_2500_nm": 50}, "ground_state": {"method": "r²SCAN", "program": "dft", "energy_above_hull_meV_per_atom": 101, "magnetic_order": "none"}, "notes_on_the_results": {"notes": ["The free electrons' plasma energy is 4.05 eV (4.4 along a, 4.4 along b and 3.3 along c). The plasmon is given for light polarised along a, where the crystal conducts best. With the transitions between bands, the lowest plasmon lies at 10.55 eV, where that polarisation's ε₁ rises through zero and ε₂, with the free electrons' part, is 1.3.", "Up to 8 eV, the mean ε₂ of the transitions between bands has a local peak of 80 at 0.6 eV. For light polarised along a, the ε₂ of the transitions between bands is already over 1 at 0.3 eV, the lowest energy that is looked at, so no onset is given. A clear window, in which it stays under 1 just above the plasmon, is looked for only where the plasmon lies under 5 eV.", "At 633 nm, depending on the polarisation, it reflects 58% along a, 59% along b and 65% along c, a contrast of 7 points.", "The absorption of a small sphere of it in water has no strong, clear peak between 0.5 and 5 eV, but rises to 111 μm² per μm³ by 5 eV. The sphere's plasmon needs ε₁ near −3.5 and a small ε₂.", "From 0.31 eV to 0.75 eV, ε₁ is negative for one polarisation and positive for another. But to count as hyperbolic it has to be larger in size than ε₂ in both, and no such range is 0.05 eV wide. Within that stretch it comes nearest at 0.46 eV, where ε is −25 + 80i along a, −32 + 75i along b and 38 + 94i along c."]}, "run_times": {"this_property": ["r²SCAN single point with independent-particle optics (12 atoms, 256 k-points, 128-point k-mesh for the optics, 169 bands, k·p interpolation between the k-points): 2.6 min on 4 vCPUs (Intel Xeon)."]}}